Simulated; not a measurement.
{"formula": "Rb3Hg2Br7", "space_group": "Cmmm", "property": "relaxed structure and formation energy", "method": {"name": "r²SCAN+rVV10", "program": "dft"}, "notes": ["A learned potential took the relaxation's first steps, and DFT finished it. No distortion of lower symmetry was looked for, except any that an order of spins or orbitals brings, so the crystal may be unstable against one.", "The values with spin–orbit coupling rest on a further run, with no atom moved. All the others leave it out.", "The hull is built from a list of measured and predicted phases of these elements, in the same method. Most of those were relaxed by a learned potential and then loosely by DFT, which in a few left the potential's cell as it was.", "A label such as Rb1 counts that element's sites, in the structure's order.", "The formation energy is relative to bcc Rb, solid Hg and solid Br₂.", "Our list of phases has no other structure of this formula, so none was compared."], "caution": "Some of these results are doubtful; see the notes after them.", "structure": {"cell": {"a": 5.652, "b": 26.739, "c": 5.468}, "sites": [["Rb", "2a", 0, 0, 0], ["Rb", "4i", 0, 0.1804, 0], ["Hg", "4j", 0, 0.395, 0.5], ["Br", "2c", 0.5, 0, 0.5], ["Br", "4i", 0, 0.4024, 0], ["Br", "4j", 0, 0.0965, 0.5], ["Br", "4j", 0, 0.2949, 0.5]], "relaxed_in": "r²SCAN+rVV10", "before_relaxation": {"source": "a calculated one from the Alexandria database", "space_group": "Cmmm", "cell": {"a": 5.778, "b": 27.858, "c": 5.631}, "sites": [["Rb", "2a", 0, 0, 0], ["Rb", "4i", 0, 0.1736, 0], ["Hg", "4j", 0, 0.3973, 0.5], ["Br", "2c", 0.5, 0, 0.5], ["Br", "4i", 0, 0.4044, 0], ["Br", "4j", 0, 0.0946, 0.5], ["Br", "4j", 0, 0.3, 0.5]]}}, "values": {"formation_energy_eV_per_atom": -1.242, "energy_above_hull_meV_per_atom": 55, "cohesive_energy_eV_per_atom": 2.44, "band_gap_eV": 0.23, "gap_is_direct": false, "least_direct_gap_eV": 1.1, "density_g_per_cm3": 4.89, "volume_Å3_per_atom": 34.43, "magnetic_order": "none", "formation_energy_with_spin_orbit_eV_per_atom": -1.237, "band_gap_with_spin_orbit_eV": 0.19, "least_direct_gap_with_spin_orbit_eV": 1.05, "dimensions_of_bonding": 3, "is_polar": false, "nearest_neighbours_Å": {"Hg–Br": 2.68, "Rb–Br": 3.54}, "neighbours": {"Rb1": "12 Br (4 at 3.76, 4 at 3.85 and 4 at 3.93 Å) [RbBr₁₂ cuboctahedron]", "Rb2": "10 Br at 3.54 to 4.11 Å", "Hg": "6 Br at 2.68 to 2.83 Å [HgBr₆ octahedron, angles 85 to 95°]", "Br1, Br2 and Br3": "2 Hg at 2.74 to 2.83 Å (171 to 180° apart) and 4 Rb at 3.54 to 3.93 Å", "Br4": "1 Hg at 2.68 Å and 6 Rb (4 at 3.99 and 2 at 4.11 Å)"}, "lowest_mixture_of_other_formulas": [{"formula": "RbHgBr3", "space_group": "Pnma", "share_of_atoms": 0.694, "formation_energy_eV_per_atom": -1.157, "structure_is_by_analogy": true}, {"formula": "Rb4HgBr6", "space_group": "R-3c", "share_of_atoms": 0.306, "formation_energy_eV_per_atom": -1.616, "structure_is_by_analogy": true}], "energy_above_that_mixture_meV_per_atom": 55}, "notes_on_the_results": {"notes": ["With a gap as narrow as this crystal's, r²SCAN+rVV10 can put the wrong valley lowest, as it does in Ge.", "Through its 6 Br, Hg shares corners with 5 Hg (Hg–Br–Hg 171 to 180°). That count leaves out Rb.", "The crystal's strongest bonds, judged by their lengths, formed layers before its relaxation, and now form a three-dimensional network. A bond that joins them, Rb–Br, has shortened from 4.51 to 4.11 Å.", "No moments survive from a start with parallel spins.", "The band gap is indirect, from a point near k = (0.37, 0, 0.5) to Γ. The least direct gap lies at Γ. Here k is in the reciprocal axes of the conventional cell.", "In r²SCAN+rVV10, a gap as narrow as this crystal's is often half the real one, or less."], "on_the_method": {"known_error": "On compounds with a large volume per atom in our tests, it missed measured formation enthalpies by 0.06 eV per atom and volumes by 1.7% on average. Its competing phases and elements may have used any of our builds. Put on one zero, their energies agreed within 0.13 meV per atom in nine of ten, but about one magnetic run in fifty ended in another state."}}, "run_times": {"relaxation_and_ground_state": ["The learned potential PET-MAD, first guess at the structure, which DFT may not use (12 atoms): 14 s on 4 vCPUs (Intel Xeon).", "r²SCAN+rVV10 single point, 5 runs (12 atoms): from 10 s (30 k-points, light settings) to 24 s (20 k-points, spin-polarised) on 4 vCPUs (Intel Xeon), summing to 85 s.", "r²SCAN+rVV10 single point (12 atoms, 160 k-points): 14 s on 16 vCPUs (Intel Xeon).", "r²SCAN+rVV10 relaxation (12 atoms, 48 k-points, 6 steps): 31 s on 16 vCPUs (Intel Xeon).", "r²SCAN+rVV10 single point with band energies, 2 runs (12 atoms, 60 k-points): 8 s (bands at 27 k-points) and 13 s (bands at 77 k-points) on 16 vCPUs (Intel Xeon).", "r²SCAN+rVV10+SOC single point with band energies (12 atoms, 30 k-points, bands at 12 k-points): 14 s on 16 vCPUs (Intel Xeon).", "Together these used 28 vCPU-minutes."]}}